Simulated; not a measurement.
{"material": "amorphous Si₆₄Ti₂₅Al₁₁ oxide", "family": "silicate glasses and oxynitrides", "design": {"base": "Si", "second": "Ti", "second_percent": 25, "third": "Al", "third_percent": 11, "fourth": null, "fourth_percent": 0, "nitrogen": 0}, "nominal_atomic_percent": {"Al": 3.74, "O": 66.04, "Si": 21.73, "Ti": 8.49}, "method": "One cell of this glass, which learned potentials quenched from the melt and DFT then relaxed. One cell's values scatter about the glass's. Springs kept the hot anions from pairing. So fast a quench leaves more disorder than a real glass has, and the composition may really crystallise or unmix. VASP then calculated the cells in r²SCAN+rVV10 at one k-point, without spin. A cell counts as relaxed if no force is over 0.15 eV/Å. A learned potential proposes how the ions follow a strain or a field, and directions in which it slides are pinned. That can leave one cell's modulus a fifth too high. The moduli are Voigt's averages, an upper bound. Neighbours are counted within 1.32 times the cation's usual distance to its three nearest anions, and their means are over the cations. The mean bond length averages each kind of bond's median. The formation energy is from the elements' crystals and molecules, whose runs had their own cutoff and k-meshes, with no correction. The electrons' responses are plain r²SCAN's. The spectrum is of independent electrons on a finer mesh, with the empty bands raised by HSE06's shift. Tauc's line is fitted where α is 30,000 to 200,000 per cm, and no gap is given where it ends well below the cells' lowest transitions. The index is at 633 nm, from ε∞ in a finite field, with that spectrum's dispersion.", "check_against_measurements": {"summary": "Against measurements on dense films and bulk glasses of oxides and oxynitrides, this method's mean error, and its root-mean-square error in a change, were: density 1% low and 5% (45 cases); Young's modulus 18% low and 21% (29 cases); index 1% high and 3% (34 cases); dielectric constant κ 3% low and 37% (76 cases); Tauc gap 13% low and 23% (31 cases, and 1 with no value). Over amorphous materials of all sorts, they were 1% high and 2% for 50 bond lengths, and 1% high and 13% for 53 coordination numbers. No formation energy or thermal conductivity was compared.", "properties": {"density": {"bar": "met", "least_change_taken_as_resolved": "12%"}, "Young's modulus": {"bar": "missed, with an error in a change of 21% (23% among films), against a bar of 11% and 64% for predicting no change", "least_change_taken_as_resolved": "26%"}, "refractive index": {"bar": "missed, with an error in a change of 4.1% among films, against a bar of 3.5% and 19% for predicting no change", "least_change_taken_as_resolved": "7%"}, "dielectric constant κ": {"bar": "missed, with an error in a change of 37% (45% among films), against a bar of 15% and 90% for predicting no change", "least_change_taken_as_resolved": "45%"}, "Tauc gap": {"bar": "missed, with an error in a change of 23%, against a bar of 9% and 39% for predicting no change", "least_change_taken_as_resolved": "26%"}, "mean bond length": {"bar": "missed, with an error in a change of 2.7% among films, against a bar of 2% and 22% for predicting no change", "least_change_taken_as_resolved": "4%"}, "mean coordination number": {"bar": "missed, with an error in a change of 13% (15% among films), against a bar of 10% and 69% for predicting no change", "least_change_taken_as_resolved": "17%"}}}, "atoms_in_the_cell": {"Al": 4, "O": 66, "Si": 22, "Ti": 8}, "density_g_per_cm3": 2.358, "youngs_modulus_gpa": 55.478, "mean_coordination": 4.118, "mean_bond_length_angstrom": 1.686, "formation_energy_ev_per_atom": -3.045, "static_dielectric_constant": 5.051, "refractive_index": 1.588, "tauc_gap_ev": 4.78, "bulk_modulus_gpa": 29.668, "shear_modulus_gpa": 23.343, "electronic_dielectric_constant": 2.466, "hse06_gap_between_levels_at_gamma_ev": 4.697, "failures": [], "structure_from_the_learned_potential": {"cubic_cell_side_angstrom": 11.502, "positions_angstrom": {"Al": [[1.757, 10.876, 7.37], [5.399, 10.354, 2.123], [4.625, 6.472, 8.31], [0.092, 5.402, 3.627]], "O": [[10.498, 5.128, 6.775], [9.134, 3.238, 5.595], [8.377, 8.251, 11.026], [4.179, 7.797, 0.511], [4.083, 1.378, 10.124], [0.607, 0.425, 8.066], [9.012, 11.366, 1.406], [6.632, 2.986, 9.224], [10.21, 6.46, 4.511], [6.485, 6.785, 0.618], [10.167, 9.104, 9.128], [3.562, 7.37, 4.942], [1.982, 2.495, 8.65], [1.799, 7.264, 11.125], [8.881, 2.533, 10.881], [5.729, 0.673, 7.781], [11.482, 4.002, 4.607], [2.103, 3.907, 1.203], [4.978, 9.706, 6.068], [3.711, 8.111, 8.302], [0.564, 4.983, 10.897], [7.673, 10.666, 10.584], [5.077, 6.302, 9.955], [6.519, 0.102, 2.743], [6.577, 1.448, 11.295], [4.356, 2.53, 0.941], [10.962, 8.421, 2.624], [5.815, 6.243, 7.096], [5.491, 9.835, 9.324], [1.596, 9.019, 4.238], [11.451, 2.668, 6.856], [8.845, 9.078, 4.598], [10.441, 7.83, 6.857], [11.282, 5.063, 1.972], [7.992, 0.903, 8.96], [2.121, 9.192, 1.376], [4.646, 9.362, 3.247], [8.354, 7.592, 2.125], [10.654, 7.149, 10.877], [2.646, 11.463, 5.946], [10.986, 2.494, 9.377], [10.756, 0.587, 11.134], [4.924, 11.354, 0.738], [10.569, 9.603, 0.171], [7.134, 2.395, 4.052], [6.429, 7.385, 4.782], [3.354, 10.744, 8.158], [6.736, 2.811, 6.606], [0.682, 6.692, 8.844], [7.011, 4.838, 5.051], [4.427, 5.187, 0.816], [3.401, 3.842, 10.361], [8.315, 6.593, 6.406], [11.227, 2.881, 0.558], [6.715, 9.447, 1.237], [3.092, 5.758, 7.835], [7.863, 0.147, 5.095], [10.235, 10.383, 6.771], [1.298, 7.031, 6.056], [1.464, 6.446, 3.543], [5.256, 0.727, 4.975], [7.611, 9.902, 7.42], [0.071, 11.076, 2.083], [3.028, 9.518, 10.428], [4.41, 2.89, 7.982], [1.0, 9.279, 7.65]], "Si": [[10.662, 3.72, 5.94], [0.54, 4.247, 0.842], [6.677, 0.842, 4.197], [2.765, 8.446, 0.108], [3.432, 2.662, 9.264], [9.922, 8.555, 10.634], [5.928, 2.332, 7.877], [7.612, 2.015, 10.056], [5.016, 6.48, 0.029], [10.867, 9.157, 7.659], [6.832, 6.237, 5.871], [10.483, 2.151, 10.849], [1.97, 7.459, 4.651], [9.897, 6.491, 6.194], [10.52, 11.066, 0.846], [0.553, 6.505, 10.432], [4.88, 1.306, 0.034], [3.543, 3.889, 0.479], [7.548, 3.339, 5.312], [3.928, 9.551, 9.08], [7.474, 8.008, 0.84], [0.498, 2.001, 8.215]], "Ti": [[7.386, 11.233, 0.662], [8.631, 10.275, 5.95], [0.892, 9.507, 2.635], [4.957, 8.452, 4.747], [6.922, 10.859, 8.749], [2.008, 7.124, 7.705], [9.492, 7.892, 3.45], [4.372, 11.371, 6.353]]}}, "structure_relaxed_by_dft": {"cubic_cell_side_angstrom": 11.509, "positions_angstrom": {"Al": [[1.758, 10.878, 7.375], [5.397, 10.357, 2.12], [4.628, 6.497, 8.309], [0.108, 5.418, 3.633]], "O": [[10.505, 5.134, 6.792], [9.136, 3.264, 5.586], [8.391, 8.263, 11.044], [4.18, 7.807, 0.519], [4.08, 1.373, 10.116], [0.606, 0.418, 8.071], [9.004, 11.346, 1.409], [6.634, 2.975, 9.225], [10.24, 6.467, 4.524], [6.491, 6.786, 0.605], [10.181, 9.126, 9.143], [3.554, 7.406, 4.994], [1.98, 2.49, 8.638], [1.804, 7.264, 11.136], [8.884, 2.504, 10.893], [5.733, 0.666, 7.787], [11.505, 4.024, 4.622], [2.105, 3.902, 1.2], [4.991, 9.714, 6.094], [3.716, 8.127, 8.304], [0.574, 4.984, 10.901], [7.7, 10.665, 10.572], [5.059, 6.319, 9.957], [6.517, 0.09, 2.75], [6.571, 1.418, 11.274], [4.372, 2.532, 0.924], [10.966, 8.413, 2.627], [5.824, 6.263, 7.102], [5.494, 9.86, 9.336], [1.585, 9.045, 4.261], [11.437, 2.665, 6.868], [8.872, 9.076, 4.61], [10.432, 7.835, 6.886], [11.305, 5.089, 1.976], [8.007, 0.893, 8.949], [2.117, 9.203, 1.38], [4.64, 9.378, 3.258], [8.357, 7.596, 2.13], [10.668, 7.156, 10.879], [2.64, 11.448, 5.94], [10.999, 2.482, 9.397], [10.778, 0.587, 11.173], [4.92, 11.354, 0.736], [10.589, 9.603, 0.182], [7.136, 2.394, 4.052], [6.43, 7.403, 4.778], [3.349, 10.757, 8.163], [6.755, 2.804, 6.61], [0.693, 6.7, 8.848], [6.993, 4.844, 5.052], [4.423, 5.193, 0.806], [3.395, 3.839, 10.359], [8.322, 6.593, 6.387], [11.223, 2.898, 0.566], [6.709, 9.445, 1.229], [3.098, 5.778, 7.825], [7.863, 0.141, 5.101], [10.26, 10.396, 6.767], [1.272, 7.046, 6.057], [1.481, 6.468, 3.546], [5.26, 0.728, 4.984], [7.628, 9.886, 7.416], [0.061, 11.076, 2.113], [3.024, 9.521, 10.433], [4.413, 2.892, 7.979], [1.004, 9.279, 7.657]], "Si": [[10.667, 3.728, 5.946], [0.542, 4.257, 0.846], [6.679, 0.839, 4.198], [2.763, 8.451, 0.112], [3.429, 2.66, 9.258], [9.936, 8.564, 10.645], [5.93, 2.325, 7.872], [7.618, 2.001, 10.053], [5.015, 6.489, 0.026], [10.874, 9.168, 7.671], [6.83, 6.249, 5.866], [10.492, 2.145, 10.871], [1.968, 7.485, 4.663], [9.908, 6.497, 6.202], [10.525, 11.063, 0.865], [0.559, 6.508, 10.437], [4.88, 1.295, 0.02], [3.546, 3.888, 0.472], [7.548, 3.348, 5.308], [3.929, 9.567, 9.088], [7.477, 8.01, 0.841], [0.491, 1.996, 8.221]], "Ti": [[7.391, 11.218, 0.643], [8.649, 10.284, 5.957], [0.886, 9.512, 2.644], [4.96, 8.475, 4.758], [6.933, 10.856, 8.741], [2.008, 7.139, 7.702], [9.498, 7.887, 3.456], [4.366, 11.38, 6.348]]}}, "run_times": ["melt and quench on the learned potential PET-MAD-S 1.6 (with VASP's single points, to correct its pressure), 6 runs (100 to 103 atoms): 3,034 to 3,644 s each on 4 vCPUs (Intel Xeon).", "r²SCAN+rVV10 relaxation in VASP, 6 runs (100 to 103 atoms): 368 to 3,049 s each on 16 vCPUs (AMD EPYC).", "r²SCAN response to a field in VASP, 4 runs (100 to 103 atoms): 1,483 to 2,791 s each on 16 vCPUs (AMD EPYC).", "r²SCAN response to a field in VASP (again, by damped steps, as the Born charges had missed their sum rule), 3 runs (100 to 103 atoms): 1,230 to 3,230 s each on 16 vCPUs (AMD EPYC, Intel Xeon).", "r²SCAN+rVV10 force constants in VASP, 4 runs (100 to 103 atoms): 491 to 1,132 s each on 16 vCPUs (AMD EPYC, Intel Xeon).", "r²SCAN+rVV10 elastic constants in VASP, 6 runs (100 to 103 atoms): 1,077 to 2,987 s each on 16 vCPUs (AMD EPYC, Intel Xeon).", "HSE06 levels in VASP, 4 runs (100 to 103 atoms): 187 to 316 s each on 16 vCPUs (AMD EPYC).", "r²SCAN optical spectrum in VASP, 4 runs (100 to 103 atoms): 395 to 961 s each on 16 vCPUs (AMD EPYC, Intel Xeon)."]}